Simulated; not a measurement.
{"formula": "Au2BiP2", "space_group": "C2/m", "property": "Mössbauer parameters", "of": {"nucleus": "197Au"}, "method": {"name": "r²SCAN", "program": "dft", "known_error": "Those of linear gold(I) were 11 to 38% too small, and those of square-planar gold(III) up to 1.9 mm/s off, most of all where the measured one is near zero."}, "notes": ["Spin–orbit coupling is left out, which can move the gradients at and beside Au and Bi. In our tests it moved some heavy elements' by next to nothing, and Bi's in Bi₂Se₃ by over half.", "The line was fitted to shifts from −1.47 to +2.45 mm/s, so one outside that range may be further off.", "The remaining notes are on the crystal's structure and ground state.", "Without spin–orbit coupling, the gap in r²SCAN of a compound of Pb, Bi or Po can be far wider than the real one, as it is in PbTe and Bi₂Te₃."], "structure": {"cell": {"a": 6.16, "b": 15.53, "c": 5.036, "beta": 112}, "sites": [["Au", "4e", 0.25, 0.25, 0], ["Au", "4h", 0, 0.1387, 0.5], ["Bi", "4i", 0.2525, 0, 0.9827], ["P", "8j", 0.1807, 0.3623, 0.6617]], "relaxed_in": "r²SCAN", "starting_structure": "a calculated one, made by putting other elements into a structure from the Materials Project or the Crystallography Open Database and relaxing it with the learned potential PET-OMat"}, "values": {"sites": {"Au1": {"isomer_shift_mm_per_s": null, "quadrupole_splitting_mm_per_s": -4.96, "Vzz_1e21_V_per_m2": -46.7, "asymmetry": 0.08, "Vzz_axis": "towards a neighbouring P"}, "Au2": {"isomer_shift_mm_per_s": null, "quadrupole_splitting_mm_per_s": -4.63, "Vzz_1e21_V_per_m2": -43.7, "asymmetry": 0.01, "Vzz_axis": "towards a neighbouring P"}}}, "ground_state": {"method": "r²SCAN", "program": "dft", "energy_above_hull_meV_per_atom": 21, "magnetic_order": "none"}, "notes_on_the_results": {"notes": ["The parameters are for atoms at rest. Velocities are for the γ ray of 77.3 keV. The splitting has the sign of eQVzz, for the ground level's tabulated quadrupole moment Q of +547 mb (Stone, IAEA, INDC(NDS)-0833, 2021). A site's number counts its element's sites in the structure's order.", "At Au1 the isomer shift comes out as +3.08 mm/s.", "At Au2 the isomer shift comes out as +3.20 mm/s.", "By Löwdin's projections in the DFT code, Au1's d orbitals hold 9.66 electrons, and dxy + dx²−y² − (dxz + dyz)/2 − dz² is +0.22, with z along the axis of Vzz; Au2's d orbitals hold 9.64 electrons, and dxy + dx²−y² − (dxz + dyz)/2 − dz² is +0.20, with z along the axis of Vzz. These counts move charge from anions to cations, so they compare only between sites with like neighbours, and to about 0.03 electron. A positive imbalance makes Vzz more positive, but uneven p orbitals, which aren't counted, often outweigh it.", "The isomer shift is against a source in Pt, from the density at the nucleus by a straight line that is fitted to the measured shifts of 12 sites. It misses those by nearly a fifth of their range, so the shift isn't given as a value.", "The remaining notes are on the crystal's structure and ground state.", "The crystal lies 21 meV per atom above another structure of this formula, one built by analogy with a form of Au₂PbP₂, in space group Cmcm."]}, "run_times": {"this_property": ["r²SCAN single point with electric field gradients (10 atoms, 384 k-points): 79 s on 4 vCPUs (Intel Xeon).", "r²SCAN single point (10 atoms, 384 k-points): 15 s on 16 vCPUs (AMD EPYC).", "Together these used 9.3 vCPU-minutes."]}}